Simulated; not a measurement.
{"formula": "WO(PO4)", "space_group": "C2/c", "property": "Bader charges", "method": {"name": "r²SCAN+U (U = 3 eV on W), with Bader's analysis of the density", "program": "our DFT code", "known_error": "In our tests on over 100 crystals, our DFT code's and VASP's mean charges of an element differed by 0.01 e in the median, and by about 0.3 e at most, in perchlorates, where our DFT code's match a calculation with all the electrons."}, "notes": ["Sites are numbered by element in the order of the structure's list, and are given only where an element's atoms differ by 0.05 e or more.", "A Bader charge is not an oxidation state: in a salt it's usually smaller, and in an alloy it also counts how the atoms share the space.", "Our own script averages the atoms' charges, and gives any maximum of the density on a bond between two like atoms of a non-metal or metalloid to those atoms.", "The values leave out spin–orbit coupling.", "The remaining notes are on the crystal's structure and ground state.", "The gap in r²SCAN+U may be too narrow, but a U on Mo or W can also open a gap in a crystal that is really a metal.", "The magnetic orders were compared without spin–orbit coupling, which is strong on W, and can change which is lowest.", "r²SCAN+U can choose the wrong magnetic order, or give one to a crystal that really has none.", "A U can give moments to a compound with one d electron that really has none, as it does the metal SrVO₃, and VO₂, whose ions really pair."], "values": {"mean_charges_e": {"W": 3.03, "P": 3.91, "O": -1.39}, "charges_of_unlike_sites_e": {"O1": -1.12, "O2": -1.46, "O3": -1.45}, "mean_basin_volumes_Å3": {"W": 9.7, "P": 2.7, "O": 14.7}}, "structure": {"cell": {"a": 7.436, "b": 7.293, "c": 7.34, "beta": 120.05}, "sites": [["W", "4a", 0, 0, 0], ["P", "4e", 0, 0.3836, 0.25], ["O", "4e", 0, 0.9372, 0.25], ["O", "8f", -0.0076, 0.2613, 0.0761], ["O", "8f", 0.1897, 0.5095, 0.3415]], "relaxed_in": "r²SCAN+U (U = 3 eV on W)", "starting_structure": "a calculated one from the Alexandria database"}, "ground_state": {"method": "r²SCAN+U", "program": "our DFT code", "energy_above_hull_meV_per_atom": 15, "magnetic_order": "antiferromagnetic"}, "notes_on_the_results": {"notes": ["The remaining notes are on the crystal's structure and ground state.", "The crystal lies 15 meV per atom above another structure of this formula, one from the Materials Project in space group P2_12_12_1."]}, "run_times": {"this_property": ["Our DFT code, r²SCAN+U single point with Bader charges (28 atoms, 120 k-points, spin-polarised): 55 s on 16 vCPUs (AMD EPYC)."]}}